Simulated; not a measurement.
{"formula": "Mn2V4O9", "space_group": "C2/c", "property": "magnetic ground state among collinear orders", "method": {"name": "r²SCAN+U (U = 1.7 eV on Mn and 1 eV on V)", "program": "dft", "known_error": "On oxides and halides with a U in our tests, it told rightly whether a magnet has a net moment or is an antiferromagnet in 158 of 184, missed measured ordered moments by 0.3 μB on average, and gave an order to 10 of 11 that really have none. Its competing phases and elements may have used any of our builds. Put on one zero, their energies agreed within 0.13 meV per atom in nine of ten, but about one magnetic run in fifty ended in another state."}, "notes": ["The moments are spins alone, and a site's is that within a sphere whose radius is about 0.4 of its atom's shortest bond.", "A label such as V1 counts that element's sites, in the structure's order.", "The polarisation is averaged over about 0.1 eV."], "caution": "Some of these results are doubtful; see the notes after them.", "values": {"magnetic_order": "ferromagnetic", "kind_of_order_is_decided_in_this_method": true, "net_moment_μB_per_formula_unit": 16.0, "magnetisation_T": 1.2, "site_moments_μB": {"Mn": 4.0, "V1": 1.37, "V2": 1.25, "O2": -0.04, "O3": -0.04}, "spin_polarisation_at_fermi_level_percent": 100, "whole_band_gap_of_the_insulating_spin_eV": 4.43, "list_of_orders": [{"order": "parallel spins", "energy_meV_per_magnetic_atom": 0}, {"order": "spins opposed in all of the V1–V2 pairs at 2.83 Å, all of the Mn–Mn pairs at 2.91 Å, half of the V2–V2 pairs at 2.95 Å, none of the V1–V2 pairs at 3.72 Å, all of the Mn–V1 pairs at 3.73 Å and all at 3.75 Å", "energy_meV_per_magnetic_atom": 17.8}, {"order": "spins opposed in none of the V1–V2 pairs at 2.83 Å, all of the Mn–Mn pairs at 2.91 Å, half of the V2–V2 pairs at 2.95 Å, none of the V1–V2 pairs at 3.72 Å, all of the Mn–V1 pairs at 3.73 Å and all at 3.75 Å", "energy_meV_per_magnetic_atom": 22}, {"order": "Mn opposed to V (spins opposed in none of the V1–V2 pairs at 2.83 Å, none of the Mn–Mn pairs at 2.91 Å, none of the V2–V2 pairs at 2.95 Å, none of the V1–V2 pairs at 3.72 Å, all of the Mn–V1 pairs at 3.73 Å and all at 3.75 Å)", "energy_meV_per_magnetic_atom": 48}]}, "structure": {"cell": {"a": 8.816, "b": 5.084, "c": 13.843, "beta": 90.31}, "sites": [["Mn", "8f", 0.0015, 0.0052, 0.3553], ["V", "8f", 0.1638, 0.4921, 0.6867], ["V", "8f", 0.1648, 0.4949, 0.9826], ["O", "4e", 0, 0.3211, 0.25], ["O", "8f", 0.0062, 0.3616, 0.5817], ["O", "8f", 0.1633, 0.1646, 0.7476], ["O", "8f", 0.176, 0.2122, 0.0817], ["O", "8f", 0.1922, 0.1598, 0.4202]], "relaxed_in": "r²SCAN+U (U = 1.7 eV on Mn and 1 eV on V)", "starting_structure": "a calculated one from the Alexandria database"}, "ground_state": {"method": "r²SCAN+U", "program": "dft", "energy_above_hull_meV_per_atom": 49}, "notes_on_the_results": {"notes": ["By their coarse meshes of k-points, the list's energies can be several meV off.", "This is the lowest state found from 33 collinear starts. The list's distances and energies, per Mn or V atom, are from rougher runs with fewer k-points, on the structure relaxed from parallel spins. With the two compared states relaxed and with the full k-points, the best other state (spins opposed in all of the V1–V2 pairs at 2.83 Å, none of Mn–Mn at 2.91 Å, all of V2–V2 at 2.95 Å, none of V1–V2 at 3.72 Å, all of Mn–V1 at 3.73 Å and all at 3.75 Å) lies 16.4 meV per Mn or V atom higher. The list leaves out further states, from +29 up.", "The best other state, which lay at +49 meV per Mn or V atom in the rougher runs, has relaxed into a structure that differs from the ground state's by a strain of up to 1.5% and shifts of up to 0.09 Å. A start with parallel spins that is relaxed from there reaches no clearly lower form.", "The electrons with a U may settle in several states, and this is the lowest that a search found in this cell.", "It is a half-metal, with its gap in the minority spin.", "The crystal comes out as a metal with its U, which suits insulators: a U favours moments, and an order of charges or orbitals that would open a gap can be missed."]}}